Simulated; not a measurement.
{"series": "Substitutional Cr at the perfect screw dislocation (glide set) in diamond-cubic elements", "what_changes": "the host", "about": "These values are gathered from the members' own records, and the series may have further members that aren't given here. A pair of members is compared in the methods that have both. The methods disagree on it if two put it in opposite orders, each by more than any stated margin, and it's otherwise too close to tell if one is within that margin. Signs are counted likewise. A percentage is null where the mean size is within the margin. Agreement between methods doesn't show that they're right.", "quantities": [{"quantity": "the binding energy at the best place found, with the Fermi level at mid-gap unless a note says otherwise, in eV (positive for attraction)", "methods_and_checks": ["Plane-wave PAW DFT, on periodic arrays of dislocations 1 to 4 nm apart. r²SCAN relaxed the structures, and the other methods are single points. This kind of calculation missed its small check against measurements. In Si, r²SCAN binds neutral O 44% and neutral B 90% more strongly than measured, and neutral Au 53% more weakly, though measurements average over sites. A weaker check of sites, mostly against images of nitride alloys, passed with 9 of 10: in eight cases in GaN, AlN and diamond (four from one experiment) r²SCAN puts the solute on the observed side of the core, as its size alone would, and in GaN it picks the dislocation that gathers more Al, but not the one that gathers more Mg. Binding energies in other hosts, and the charge levels, are unchecked."], "members": [{"member": "Si", "note": "Its charge is −1 at the core and 0 in the perfect crystal.", "r²SCAN": 1.02, "HSE06": 1.2, "dielectric-dependent r²SCAN hybrid": 1.11}, {"member": "Ge", "note": "Its charge is −1 at the core and −1 in the perfect crystal. Its Fermi level is 48% of the way up the gap. In r²SCAN the clean cell would itself take up charge at that Fermi level, so the neutral line isn't the true reference there. Its record lists other doubts.", "r²SCAN": 1.19, "HSE06": 1.35, "dielectric-dependent r²SCAN hybrid": 1.23}], "agreement": {"margin": 0.03, "all methods": {"on_each_member's_sign": {"agree": 2, "disagree": 0}, "on_each_pair's_order": {"agree": 1, "disagree": 0}}, "HSE06 against r²SCAN": {"on_each_member's_sign": {"agree": 2, "disagree": 0}, "on_each_pair's_order": {"agree": 1, "disagree": 0}, "mean_difference": 0.17, "mean_absolute_difference_as_percent_of_the_mean_size": 15.4, "mean_absolute_difference_in_changes_between_members_as_percent_of_their_mean_size": 11.8}, "dielectric-dependent r²SCAN hybrid against r²SCAN": {"on_each_member's_sign": {"agree": 2, "disagree": 0}, "on_each_pair's_order": {"agree": 1, "disagree": 0}, "mean_difference": 0.065, "mean_absolute_difference_as_percent_of_the_mean_size": 5.9, "mean_absolute_difference_in_changes_between_members_as_percent_of_their_mean_size": 29.4}}}]}